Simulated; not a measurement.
{"formula": "Rb2NdYSe4", "space_group": "P2/m", "property": "refractive index and optical absorption", "method": {"name": "r²SCAN+rVV10 by independent particles, moved to HSE06's gap, without excitons, local fields, phonons or spin–orbit coupling", "program": "our DFT code", "known_error": "We have no test with 4f electrons held in the core, and in our tests on 54 other crystals with direct gaps over 1.2 eV, it missed the refractive index measured below the gap by 3% on average."}, "notes": ["The 4f electrons of Nd are held in the core, so every transition from or to them is missing, and the real crystal can absorb light below these onsets.", "The onsets share the error of HSE06's gap. In our tests on six semiconductors with 4f electrons in the core, HSE06's gap was narrower than the measured one, mostly an edge of absorption, by 0.35 eV on average and by up to 0.6.", "The remaining notes are on the crystal's structure and ground state.", "Nd is calculated as trivalent, with its 4f electrons held in the core, so their moment and levels are left out. Its PAW file is pslibrary's, regenerated with an added f projector that was set by agreement with VASP.", "The gap in r²SCAN+rVV10 is usually too narrow, but the 4f levels that are left out, above all Pr's and Tb's, can really lie inside a wide gap, and make the real one narrower still."], "structure": {"cell": {"a": 7.395, "b": 4.269, "c": 8.281, "beta": 107.3}, "sites": [["Rb", "1a", 0, 0, 0], ["Rb", "1e", 0.5, 0.5, 0], ["Nd", "1f", 0, 0.5, 0.5], ["Y", "1g", 0.5, 0, 0.5], ["Se", "2m", 0.2411, 0, 0.7022], ["Se", "2n", 0.2737, 0.5, 0.3009]], "relaxed_in": "r²SCAN+rVV10", "starting_structure": "a calculated one from the Alexandria database"}, "values": {"refractive_index_at_long_wavelengths": 2.27, "electronic_permittivity": 5.14, "refractive_index_at_589_nm": 2.42, "refractive_index_at_589_nm_by_polarisation": {"perpendicular to the ab plane": 2.31, "along b": 2.47, "along a": 2.47}, "birefringence_at_long_wavelengths": 0.113, "birefringence_at_589_nm": 0.159, "abbe_number": null, "onset_of_direct_absorption_at_1_per_μm_eV": 3.25, "onset_above_band_gap_eV": 0.57, "onset_of_direct_absorption_at_10_per_μm_eV": 3.42, "direct_absorption_at_589_nm_per_μm": 0, "efficiency_of_an_ideal_solar_cell_0.5_μm_thick_by_direct_absorption_percent": 2.8}, "ground_state": {"method": "r²SCAN+rVV10", "program": "our DFT code", "energy_above_hull_meV_per_atom": 4, "magnetic_order_without_4f_moments": "none"}, "notes_on_the_results": {"notes": ["Every transition is moved up by 0.48 eV, which makes the least direct gap 2.68 eV, as in HSE06. That is also its band gap.", "The transition across r²SCAN+rVV10's least direct gap, at Γ, is weak: its Kane energy 2|p|²/m is 0.06 eV, as a mean over polarisations. That is summed over the 2 transitions within about 0.03 eV of the lowest. The first transition at that point whose mean Kane energy is 1 eV or more lies 0.71 eV higher.", "Direct absorption that is under 1 per μm, but can still matter in a thick piece, begins at the least direct gap of 2.68 eV.", "Some polarisation reaches 1 per μm at 3.21 eV, and at 3.33 eV all of them do, a spread of 0.13 eV. The first polarisation lies along b and the last along c, 90° apart.", "Up to 10 eV, the mean ε₂, smoothed by 0.1 eV, has peaks of 7.8 at 3.9 eV and 8.0 at 6.5 eV.", "The mean index rises by 0.1396 from 656 to 486 nm, for an Abbe number of 10.2, which doesn't count, since the crystal absorbs at or near those wavelengths.", "Sunlight (AM1.5G) offers 4.2 mA/cm² above the band gap of 2.68 eV, of which a film 500 nm thick on a mirror, with no reflection at its front, absorbs 1.3. With only the radiative loss of a perfect absorber with that gap, a film's efficiency would be 2.8%."]}, "run_times": {"this_property": ["Our DFT code, HSE06 single point with band energies (8 atoms, 48 k-points, bands at 5 k-points): 3.1 min on 16 vCPUs (Intel Xeon).", "Our DFT code, r²SCAN+rVV10 single point with independent-particle optics (8 atoms, 72 k-points, 36-point k-mesh for the optics, 106 bands, k·p interpolation between the k-points): 81 s on 4 vCPUs (Intel Xeon).", "Our DFT code, r²SCAN+rVV10 single point with independent-particle optics (8 atoms, 72 k-points, 1 k-point for the optics, 26 empty bands): 40 s on 4 vCPUs (Intel Xeon).", "Together these used 58 vCPU-minutes."]}}